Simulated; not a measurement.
{"formula": "Li3CuAl2O6", "space_group": "C2/m", "property": "magnetic ground state among collinear orders", "method": {"name": "r²SCAN", "program": "dft", "known_error": "On insulators without a U in our tests, it told rightly whether a magnet has a net moment or is an antiferromagnet in 124 of 135, missed measured ordered moments by 0.4 μB on average, and gave an order to 9 of 22 that really have none. Its competing phases and elements may have used any of our builds. Put on one zero, their energies agreed within 0.13 meV per atom in nine of ten, but about one magnetic run in fifty ended in another state."}, "notes": ["The moments are spins alone, and a site's is that within a sphere whose radius is about 0.4 of its atom's shortest bond.", "A label such as O1 counts that element's sites, in the structure's order."], "caution": "Some of these results are doubtful; see the notes after them.", "values": {"magnetic_order": "antiferromagnetic", "kind_of_order_is_decided_in_this_method": true, "net_moment_μB_per_formula_unit": 0.0, "site_moments_μB": {"Cu": [1.01, -1.01], "O1": [0.15, -0.15], "O2": [0.15, -0.15]}, "list_of_orders": [{"order": "the ground state's order (spins opposed in none of the Cu–Cu pairs at 4.89 Å, all at 5.01 Å and all at 5.75 Å)", "energy_meV_per_magnetic_atom": -2.3}, {"order": "parallel spins", "energy_meV_per_magnetic_atom": 0}, {"order": "spins opposed in 2/3 of the Cu–Cu pairs at 4.89 Å, none at 5.01 Å and all at 5.75 Å", "energy_meV_per_magnetic_atom": 2.1}, {"order": "spins opposed in 2/3 of the Cu–Cu pairs at 4.89 Å, all at 5.01 Å and all at 5.75 Å", "energy_meV_per_magnetic_atom": 2.9}]}, "structure": {"cell": {"a": 4.894, "b": 8.477, "c": 5.012, "beta": 109.03}, "sites": [["Li", "2a", 0, 0, 0], ["Li", "4g", 0, 0.3375, 0], ["Cu", "2d", 0, 0.5, 0.5], ["Al", "4h", 0, 0.1669, 0.5], ["O", "4i", 0.2283, 0, 0.7202], ["O", "8j", 0.2459, 0.3276, 0.7192]], "relaxed_in": "r²SCAN", "starting_structure": "a calculated one, made by putting other elements into a structure from the Materials Project or the Crystallography Open Database and relaxing it with the learned potential PET-OMat"}, "ground_state": {"method": "r²SCAN", "program": "dft", "energy_above_hull_meV_per_atom": 11}, "notes_on_the_results": {"notes": ["By their coarse meshes of k-points, the list's energies can be several meV off.", "Spins are parallel out to 4.89 Å, and opposed in all of the Cu–Cu pairs at 5.01 Å and in all at 5.75 Å. The spins form alternating (001) layers, 4.7 Å apart.", "This is the lowest state found from seven collinear starts. The list's distances and energies, per Cu, are from rougher runs with fewer k-points, on the structure relaxed from parallel spins. With the full k-points, and relaxed only where that promised a gain, this state lies 2.3 meV per Cu below parallel spins. Relaxing this order promised next to no gain, so its structure is the one to which the parallel start relaxed. The list leaves out further states, from +3.7 up.", "Without a U, the gap in r²SCAN of a compound with moments on an open d shell can be several times too narrow."]}}